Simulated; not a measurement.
{"formula": "C8H18N10S2", "space_group": "P-1", "property": "band gap", "method": {"name": "HSE06, without phonons or spin–orbit coupling, but for the values that name the coupling", "program": "dft", "known_error": ""}, "notes": ["Coordinates of k are in the reciprocal axes of the conventional cell."], "values": {"band_gap_eV": 3.33, "gap_type": "direct", "valence_top_at": "zone-boundary point k = (0, 0, 0.5)", "conduction_bottom_at": "zone-boundary point k = (0, 0, 0.5)", "least_direct_gap_eV": 3.33, "band_gap_with_spin_orbit_eV": 3.33}, "structure": {"cell": {"a": 5.739, "b": 7.484, "c": 8.993, "alpha": 113.49, "beta": 97.4, "gamma": 99.4}, "sites": [["C", "2i", 0.1391, 0.0758, 0.3218], ["C", "2i", 0.2285, 0.7739, 0.5382], ["C", "2i", 0.2376, 0.8841, 0.8728], ["C", "2i", 0.2761, 0.5253, 0.1219], ["H", "2i", 0.0193, 0.9272, 0.2745], ["H", "2i", 0.1104, 0.7202, 0.4165], ["H", "2i", 0.1347, 0.8692, 0.9626], ["H", "2i", 0.2382, 0.1254, 0.4485], ["H", "2i", 0.2627, 0.0812, 0.2409], ["H", "2i", 0.3013, 0.039, 0.8926], ["H", "2i", 0.3228, 0.9307, 0.585], ["H", "2i", 0.352, 0.6766, 0.5336], ["H", "2i", 0.3845, 0.8088, 0.8734], ["N", "2i", 0.05, 0.4395, 0.0174], ["N", "2i", 0.3856, 0.4149, 0.1821], ["N", "2i", 0.391, 0.2842, 0.7252], ["N", "2i", 0.4122, 0.713, 0.1784], ["N", "2i", 0.4072, 0.4625, 0.7216], ["S", "2i", 0.0381, 0.7477, 0.6741]], "relaxed_in": "r²SCAN+rVV10", "starting_structure": "a measured one from the Crystallography Open Database"}, "ground_state": {"method": "r²SCAN+rVV10", "program": "dft", "energy_above_hull_meV_per_atom": 305, "band_gap_eV": 2.21, "magnetic_order": "none"}, "notes_on_the_results": {"notes": ["The valence bands are as high at Γ, to within 0.01 eV.", "Spin–orbit coupling doesn't change the gap in r²SCAN on this structure, and so is taken not to change HSE06's."]}, "run_times": {"this_property": ["HSE06 single point with band energies (38 atoms, 36 k-points, bands at 6 k-points): 25 s on 16 vCPUs (AMD EPYC).", "r²SCAN single point, 2 runs (38 atoms): 6 s (36 k-points) and 14 s (140 k-points) on 16 vCPUs (AMD EPYC).", "r²SCAN single point with band energies, 2 runs (38 atoms, 36 k-points): 9 s (bands at 113 k-points) and 9 s (bands at 29 k-points) on 16 vCPUs (AMD EPYC).", "r²SCAN+SOC single point with band energies (38 atoms, 36 k-points, with a search for the band edges over many further k-points): 14 s on 16 vCPUs (AMD EPYC).", "Together these used 21 vCPU-minutes.", "Of these, the runs added for a study of the band edges with spin–orbit coupling (methods run: r²SCAN, r²SCAN+SOC) used 14 vCPU-minutes.", "A calculation may also rest on runs that weren't added for it."]}}